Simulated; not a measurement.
{"formula": "Ba6Mg2In", "space_group": "Fmmm", "property": "magnetic ground state among collinear orders", "method": {"name": "r²SCAN", "program": "dft", "known_error": "On metals with no moment on V to Ni or in an f shell in our tests, it told rightly whether a magnet has a net moment or is an antiferromagnet in 4 of 7, gave moments to 7 of 18 that have no magnetic order, and made weak magnets' moments several times too large. Its competing phases and elements may have used any of our builds. Put on one zero, their energies agreed within 0.13 meV per atom in nine of ten, but about one magnetic run in fifty ended in another state."}, "notes": ["The moments are spins alone, and a site's is that within a sphere whose radius is about 0.4 of its atom's shortest bond.", "A label such as Ba1 counts that element's sites, in the structure's order.", "The polarisation is averaged over about 0.1 eV."], "caution": "Some of these results are doubtful; see the notes after them.", "structure": {"cell": {"a": 6.171, "b": 15.628, "c": 18.508}, "sites": [["Ba", "8h", 0, 0.3718, 0], ["Ba", "16m", 0, 0.1338, 0.1619], ["Mg", "8i", 0, 0, 0.3265], ["In", "4a", 0, 0, 0]], "relaxed_in": "r²SCAN", "starting_structure": "a calculated one from the Alexandria database"}, "values": {"magnetic_order": "ferromagnetic", "kind_of_order_is_decided_in_this_method": false, "net_moment_μB_per_formula_unit": 0.2, "magnetisation_T": 0.005, "site_moments_μB": {"Ba1": 0.04, "In": -0.1}, "spin_polarisation_at_fermi_level_percent": 1, "list_of_orders": [{"order": "parallel spins", "energy_meV_per_magnetic_atom": 0}, {"order": "no moments", "energy_meV_per_magnetic_atom": 14.9}]}, "ground_state": {"method": "r²SCAN", "program": "dft", "energy_above_hull_meV_per_atom": 15}, "notes_on_the_results": {"notes": ["By their coarse meshes of k-points, the list's energies can be several meV off.", "The magnetic order is undecided, since no order with opposed spins was tried. The values are for parallel spins. DFT often gives a metal weak moments that the real one lacks, so this one's may not be real.", "This is the lowest state found from two collinear starts. The list's distances and energies, per In, are from rougher runs with fewer k-points, on the structure relaxed from parallel spins. With the two compared states relaxed and with the full k-points, the best other state lies 9.5 meV per In higher."]}}